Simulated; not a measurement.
{"fragment": "CCHCHCHC", "formula": "C5H3", "covered_by": "N*, 4 in the cell, or 3.9 a nm²", "face": "Ru(0001)", "about": "Part of a network of reactions for the thermal atomic layer deposition of Ru on itself. The slab was cut from the crystal at rev-vdW-DF2's lattice (a = 2.711, c = 4.276 Å), and is 6.4 Å thick, with its lowest 50% of atoms held. In rev-vdW-DF2's tests of this slab with Cl, CO and an adatom, a finer k-mesh than the energies' moved an energy of adsorption by up to 0.01 eV (0.5%), a wider cell (where the site was the same) by 0.01 eV (0.6%), and more held layers by 0.07 eV (3.3%), where the percentages are of those energies' mean size.", "method": "Plane-wave PAW DFT in our DFT code. rev-vdW-DF2 made the structures and vibrations, from starts that learned potentials proposed, and r²SCAN+rVV10, optB88-vdW and RPBE are single points on those structures. optB88-vdW is close kin to rev-vdW-DF2, so their agreement shows little. RPBE has no dispersion, so it binds large fragments too weakly, to the slab and to each other. A star marks what is adsorbed. Energies are electronic, with no zero-point energy unless they say so. PET-MAD ran with D3 dispersion. The slab is Ru64, with its lowest 32 atoms held, in a cell of 1.02 nm² by 22.5 Å, with a dipole correction. Its k-mesh is 2×2 shifted for structures and 3×3 shifted for energies, which are extrapolated from a Gaussian smearing of 0.2 eV. Each energy had a search for lower electronic states. rev-vdW-DF2's also tested for a magnet, and the other methods have spin only where it found one. In a bond or a structure the slab's atoms are marked (s) and the layer's (l), and z is from the slab's highest atom under the layer alone. Atoms count as bonded within 1.22 times the sum of their covalent radii plus 0.1 Å, and hollows of different stacking aren't told apart. Wavenumbers are with the slab held still, so by the reduced mass the stretch of a bond to one of its atoms is too low, by up to about half where that atom is much the lighter. The layer is held still too, so the stretch of a heavy atom's bond to one of its light atoms can be several times too low. The layer's copies are spectators, and whatever the equation names is added to them. Every structure has that same count, which stay whole on the slab but are arranged anew, and its energy is taken against the layer alone, as its own search arranged it, which needn't be the lowest way. What is added can squeeze the spectators into the rest of a small cell, which can cost more than on a wide face at this coverage. Only a metal atom that is added, bare or in a complex, may bond to spectators, and not if one of its ligands is their like. Any other bond to one counts as another species, and so as another step. Whether such a layer would form, or last at a process's temperature, isn't tested here.", "the_layer_alone_in_rev-vdW-DF2": {"copies_by_their_bonds": {"N to 3 Ru": 4}}, "known_errors": ["Against 9 binding energies of H, O and small molecules on Ru, Rh and Ir, derived from measurements, the mean absolute error was 0.33 eV (29% of the mean size) in rev-vdW-DF2, 0.49 (43%) in r²SCAN+rVV10, 0.33 (29%) in optB88-vdW and 0.29 (25%) in RPBE. In rev-vdW-DF2, all of them were too strong. RPBE's error is mostly that of NH₃ and two alkanes, which it binds too weakly or not at all. In rev-vdW-DF2, 7 differences between them of over 0.2 eV (0.61 on average) were 25% off, and 100% had the right sign. So rev-vdW-DF2 missed our pass mark (0.2 eV and 25%, with differences under 50% off and 85% right in sign). Trends between faces are barely tested. No measured case had a halogen, a precursor or a large ligand, or was on Mo or a compound.", "That check is of clean faces. Among spectators only two values were checked, water's binding among O on Ru and CO's barrier to burning among O on Rh (with 0.44 of a layer, against the measured 0.5), and the mean absolute error was 0.18 eV (20% of the mean size) in rev-vdW-DF2, 0.33 (37%) in r²SCAN+rVV10, 0.18 (21%) in optB88-vdW and 0.27 (30%) in RPBE. These are too few for a pass.", "A lower arrangement may exist. A fragment that is no step's reactant has seldom had such a start.", "Of 161 random states and tops on covered faces, a search twice as long from another seed found one lower by over 0.1 eV for 29 (18%), by 1.12 eV at most, and only a higher one for 25. It found one for 1 of the 2 that had none.", "In 14 random cases with no spin in the narrower cells, VASP's r²SCAN+rVV10 gave the saddles' heights over their two ends within 0.008 eV of this program's on average (1.0% of their mean size), and 0.04 eV at worst."], "search": "The learned potential PET-MAD relaxed 56 starts, and then 32 changes to the lowest. Some were set aside, as it bonded to a spectator (5 starts); it broke up (1 start). Another learned potential relaxed the lowest again. DFT relaxed 5 of the proposed structures.", "reaction": "5 CH4(g) → CCHCHCHC* + 8.5 H2(g)", "its_energy_eV": {"covered": {"rev-vdW-DF2": 4.78, "r²SCAN+rVV10": 5.38, "optB88-vdW": 4.94, "RPBE": 6.62, "range": "1.84 eV, 34% of their mean size (0.60 eV without RPBE)", "signs": "agree"}, "clean": {"rev-vdW-DF2": 3.79, "r²SCAN+rVV10": 4.27, "optB88-vdW": 3.95, "RPBE": 5.6}}, "rise_from_the_clean_face_eV": {"rev-vdW-DF2": 0.99, "r²SCAN+rVV10": 1.11, "optB88-vdW": 1.0, "RPBE": 1.03, "range": "0.12 eV, 12% of their mean size (0.12 eV without RPBE)", "signs": "agree"}, "in_rev-vdW-DF2": {"bonded": "C to 3 Ru (×2); C to 1 Ru (×2)", "bonded_on_the_clean_face": "C to 3 Ru (×2); C to 1 Ru (×2)", "bonds_to_the_slab_Å": {"C1–Ru(s)": [1.98, 2.0, 2.09], "C2–Ru(s)": [2.29], "C6–Ru(s)": [2.29], "C8–Ru(s)": [1.97, 2.0, 2.14]}, "own_bonds_Å": {"C1–C2": 1.42, "C2–H3": 1.09, "C2–C4": 1.42, "C4–H5": 1.09, "C4–C6": 1.42, "C6–H7": 1.09, "C6–C8": 1.42}, "bader_charge_e": -0.89, "bader_charges_e": {"C1": -0.46, "C2": -0.07, "H3": 0.07, "C4": -0.03, "H5": 0.07, "C6": -0.07, "H7": 0.07, "C8": -0.47}, "work_function_eV": {"the_layer_alone": 5.59, "with_it": 4.99}, "wavenumbers_cm-1": "126 188 284 295 402 458 486 493 540 610 764 816 821 911 973 1115 1178 1188 1323 1393 1407 3047 3053 3069", "to_the_nearest_spectators_Å": ["C4–N(l) 3.66", "H7–N(l) 3.78", "C1–N(l) 4.55"], "structure_Å": "C1 0.00 0.00 1.27; C2 -1.00 -0.43 2.19; H3 -0.90 -1.37 2.72; C4 -2.10 0.41 2.54; H5 -2.87 -0.02 3.19; C6 -2.23 1.79 2.21; H7 -2.97 2.38 2.76; C8 -1.35 2.42 1.28; Ru(s) -0.01 1.58 0.05; Ru(s) 1.29 -0.77 -0.01; Ru(s) -1.42 -0.80 -0.04; Ru(s) -2.84 1.55 0.01; Ru(s) -1.41 3.90 -0.02; N(l) -4.03 -2.33 1.07; N(l) -5.37 4.75 1.07; N(l) 3.92 -2.31 1.07"}, "run_times": ["a search for a fragment's layers with the learned potential PET-MAD (84 atoms): 798 s on 16 vCPUs (AMD EPYC).", "anneals by molecular dynamics, and relaxations with a learned potential, and not DFT (68 atoms): 113 s on one shared H100.", "relaxations with a learned potential, and not DFT, 2 runs (68 to 76 atoms): 1 s each on one shared H100.", "rev-vdW-DF2 relaxation of a slab in our DFT code, 10 runs (68 to 76 atoms): 31 to 285 s each on 16 vCPUs (AMD EPYC, Intel Xeon).", "rev-vdW-DF2 single point on a slab in our DFT code, with a search for lower electronic states, 3 runs (68 to 76 atoms): 22 to 276 s each on 16 vCPUs (AMD EPYC).", "a search for a fragment's poses with the learned potential PET-MAD (72 atoms): 224 s on 16 vCPUs (AMD EPYC).", "a search for a fragment's poses among spectators with the learned potential PET-MAD (76 atoms): 171 s on 16 vCPUs (AMD EPYC).", "r²SCAN+rVV10 single point on a slab in our DFT code, with a search for lower electronic states, 2 runs (68 to 76 atoms): 116 to 204 s each on 16 vCPUs (AMD EPYC, Intel Xeon).", "optB88-vdW single point on a slab in our DFT code, with a search for lower electronic states, 2 runs (68 to 76 atoms): 35 to 53 s each on 16 vCPUs (AMD EPYC).", "RPBE single point on a slab in our DFT code, with a search for lower electronic states, 2 runs (68 to 76 atoms): 26 to 78 s each on 16 vCPUs (AMD EPYC).", "rev-vdW-DF2 force constants of an adsorbate by finite differences in our DFT code, 2 runs (76 atoms): 364 to 552 s each on 16 vCPUs (AMD EPYC, Intel Xeon)."]}